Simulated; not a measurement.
{"formula": "SrLaIn", "space_group": "P6_3/mmc", "property": "orbital make-up of the electronic states", "method": {"name": "r²SCAN, with Löwdin's projections of the states", "program": "our DFT code", "known_error": "In our tests on 61 crystals, our DFT code and VASP agreed within 0.05 eV on a centre and 1 point on a share nine times in ten, but another choice of orbitals often changes a share by 10 to 60% of itself, and typically moves a centre by 0.1 eV, or by 0.3 for an early metal's d and 0.7 for a metal's p."}, "notes": ["Our DFT code projects the states on free atoms' orbitals, made orthogonal by Löwdin's method, and our own script averages over energy, so counts and shares are approximate.", "A shell's centre is the mean energy of the middle 80% of its filled states, over all its element's atoms, and its marks are the means around their 10% and 90% points. Its count includes its share of the bonds, so a formally empty shell has one too.", "Energies are from the Fermi level, and states are counted down to −12 eV, or −17 for La 5d, In 5s and In 5p. A shell may have gaps between its marks, so its centre is a mean and needn't be a level. Weight in a distant band can pull a mark far out, and the centre too.", "Densities of states are of both spins, and are converged to about 5%, except beside narrow peaks and in dips. Those at the Fermi level are averaged over about 0.1 eV, so beside a steep edge they take in its tail.", "The rest of the states lies in shells that aren't named, such as most elements' outer s, or in no orbital, as between the atoms. Most metals' empty p shells aren't projected on, so their neighbours' counts and shares take in part of that weight.", "The empty d shell of Sr is projected on for the shares, and not for the counts.", "The d shells of Sr and La are wide enough to take in part of the neighbours' states, so their weight in the filled states and at the Fermi level can be too high.", "The f shell of La is empty in the free atom, so its count is mixed in from other states, and its weight in the filled states and at the Fermi level depends much on the projection.", "These states are calculated without spin–orbit coupling, which would split In 5p."], "caution": "The crystal's structure or ground state is in some doubt; see the notes after the results.", "structure": {"cell": {"a": 5.702, "c": 7.397}, "sites": [["Sr", "2a", 0, 0, 0], ["La", "2c", "1/3", "2/3", 0.25], ["In", "2d", "1/3", "2/3", 0.75]], "relaxed_in": "r²SCAN", "starting_structure": "a calculated one from the Alexandria database"}, "values": {"filled_shells": {"La 5d": {"electrons_per_atom": 2.4, "centre_eV": -1.33, "lower_mark_eV": -4.2, "upper_mark_eV": -0.5}, "La 4f": {"electrons_per_atom": 0.1, "centre_eV": -0.81, "lower_mark_eV": -2.5, "upper_mark_eV": -0.3}, "In 5s": {"electrons_per_atom": 1.3, "centre_eV": -5.16, "lower_mark_eV": -5.6, "upper_mark_eV": -4.5}, "In 5p": {"electrons_per_atom": 2.8, "centre_eV": -1.17, "lower_mark_eV": -2.1, "upper_mark_eV": -0.5}}, "states_at_the_fermi_level_per_eV_per_atom": 0.12, "mean_states_per_eV_per_atom_in_ranges_from_the_fermi_level": {"−1.5 to 0 eV": 0.93, "−0.3 to 0 eV": 0.21, "0 to 0.3 eV": 0.33, "0 to 1.5 eV": 1.33}, "shares_at_the_fermi_level_percent": {"La 5d": 48, "Sr 4d": 25, "In 5p": 16, "La 4f": 4, "In 5s": 1, "the rest": 6}, "states_at_the_fermi_level_per_eV_per_atom_of_its_element": {"Sr 4d": 0.088, "La 5d": 0.17, "La 4f": 0.015, "In 5s": 0.003, "In 5p": 0.057}}, "ground_state": {"method": "r²SCAN", "program": "our DFT code", "energy_above_hull_meV_per_atom": 0, "magnetic_order": "none"}, "notes_on_the_results": {"notes": ["Within 1.5 eV of the Fermi level the density of states, per eV and atom and averaged over about 0.1 eV, is highest (4.27) at the upper end of that range. Within 1.5 eV of the Fermi level it is lowest (0.090) at −0.05 eV.", "The remaining notes are on the crystal's structure and ground state.", "The ground state's bands, in r²SCAN, touch or overlap only slightly, and that functional can close a real gap."]}, "run_times": {"this_property": ["Our DFT code, r²SCAN single point with density of states, 2 runs (6 atoms, 245 k-points, 1,521-point k-mesh for the density of states): 30 to 32 s each on 4 vCPUs (AMD EPYC).", "Of these, the runs added for the analysis of the shells (methods run: r²SCAN) used 2.0 vCPU-minutes.", "Of these, the runs added for the analysis of the Fermi level (methods run: r²SCAN) used 2.1 vCPU-minutes.", "A calculation may also rest on runs that weren't added for it."]}}